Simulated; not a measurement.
{"formula": "Fe2Ni3Pd4", "space_group": "C2/m", "property": "magnetic ground state among collinear orders", "method": {"name": "r²SCAN", "program": "dft", "known_error": "On metals of V to Ni other than oxides and halides in our tests, it told rightly whether a magnet has a net moment or is an antiferromagnet in 82 of 96, made strong magnets' net moments 14% too large on average, and gave moments to 13 of 22 that have no magnetic order. Its competing phases and elements may have used any of our builds. Put on one zero, their energies agreed within 0.13 meV per atom in nine of ten, but about one magnetic run in fifty ended in another state."}, "notes": ["The moments are spins alone, and a site's is that within a sphere whose radius is about 0.4 of its atom's shortest bond.", "A label such as Ni1 counts that element's sites, in the structure's order.", "Moments that are too large can reverse the polarisation's sign, as they do in iron.", "r²SCAN puts the magnetic metals Cr, Fe and Co too low in energy beside many of their compounds, so one that has been made can seem unstable, most of all where that element is among its competing phases.", "In our tests r²SCAN made most magnetic metals' net moments too large, a few by over half. A weak moment can be several times too large, and even a large one may not be real."], "caution": "Some of these results are doubtful; see the notes after them.", "values": {"magnetic_order": "ferromagnetic", "kind_of_order_is_decided_in_this_method": true, "net_moment_μB_per_formula_unit": 9.91, "magnetisation_T": 0.99, "site_moments_μB": {"Fe": 3.23, "Ni1": 0.87, "Ni2": 0.94, "Pd1": 0.29, "Pd2": 0.27}, "spin_polarisation_at_fermi_level_percent": -70, "list_of_orders": [{"order": "parallel spins", "energy_meV_per_magnetic_atom": 0}, {"order": "spins opposed in none of the Fe–Fe pairs at 2.61 Å, none at 4.51 Å and all at 6.28 Å", "energy_meV_per_magnetic_atom": 16.1}, {"order": "spins opposed in none of the Fe–Fe pairs at 2.61 Å, all at 4.51 Å and all at 6.28 Å", "energy_meV_per_magnetic_atom": 41}, {"order": "spins opposed in all of the Fe–Fe pairs at 2.61 Å, all at 4.51 Å and all at 6.28 Å", "energy_meV_per_magnetic_atom": 130}]}, "structure": {"cell": {"a": 13.476, "b": 2.721, "c": 7.643, "beta": 123.31}, "sites": [["Fe", "4i", 0.3367, 0, 0.0079], ["Ni", "2a", 0, 0, 0], ["Ni", "4i", 0.1216, 0, 0.6887], ["Pd", "4i", 0.2195, 0, 0.3174], ["Pd", "4i", 0.453, 0, 0.6618]], "relaxed_in": "r²SCAN", "starting_structure": "a calculated one from the Alexandria database"}, "ground_state": {"method": "r²SCAN", "program": "dft", "energy_above_hull_meV_per_atom": 95}, "notes_on_the_results": {"notes": ["By their coarse meshes of k-points, the list's energies can be several meV off.", "The polarisation is averaged over about 0.1 eV, and is negative since it favours the minority spin.", "This is the lowest state found from 26 collinear starts. The list's distances and energies, per Fe or Ni atom, are from rougher runs with fewer k-points, on one structure close to the final one. With the two compared states relaxed and with the full k-points, the best other state lies 18.4 meV per Fe or Ni atom higher. The list leaves out further states, from +138 up."]}}